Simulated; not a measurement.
{"series": "RuCl4* + H* → RuCl3* + HCl* on CsCl-type RuSi(110)", "what_changes": "the layer that covers the face", "about": "These values are gathered from the members' own records, and the series may have further members that aren't given here. A pair of members is compared in the methods that have both. The methods disagree on it if two put it in opposite orders, each by more than any stated margin, and it's otherwise too close to tell if one is within that margin. Signs are counted likewise. A percentage is null where the mean size is within the margin. Agreement between methods doesn't show that they're right.", "quantities": [{"quantity": "the top above the reactants, in eV", "methods_and_checks": ["Plane-wave PAW DFT. rev-vdW-DF2 made the structures and vibrations, from starts that learned potentials proposed, and r²SCAN+rVV10, optB88-vdW and RPBE are single points on those structures. optB88-vdW is close kin to rev-vdW-DF2, so their agreement shows little. RPBE has no dispersion, so it binds large fragments too weakly, to the slab and to each other. A star marks what is adsorbed. Energies are electronic, with no zero-point energy unless they say so. PET-MAD ran with D3 dispersion. A covered cell keeps its whole layer, and no barrier to getting through that is counted. Against 15 barriers of small molecules on Ru, Rh, Ir and NiAl, derived from measurements (three are those of functionals that match molecular beams, one of them RPBE), the mean absolute error was 0.41 eV (46% of the mean size) in rev-vdW-DF2, 0.50 (55%) in r²SCAN+rVV10, 0.35 (39%) in optB88-vdW and 0.16 (18%) in RPBE. On average rev-vdW-DF2 put the 7 from the gas 0.56 eV (77%) too low, the 5 splittings on the surface 0.29 eV (31%) too low and the 3 recombinations 0.28 eV (22%) too high. In rev-vdW-DF2, 29 differences between them of over 0.2 eV (0.87 on average) were 58% off, and 86% had the right sign. So rev-vdW-DF2 missed our pass mark (0.2 eV and 25%, with differences under 50% off and 85% right in sign). RPBE met it. Trends between faces are barely tested. No measured case had a halogen, a precursor or a large ligand, or was on Mo or a silicide. That check is of clean faces. Among spectators only two values were checked, water's binding among O on Ru and CO's barrier to burning among O on Rh (with 0.44 of a layer, against the measured 0.5), and the mean absolute error was 0.18 eV (20% of the mean size) in rev-vdW-DF2, 0.33 (37%) in r²SCAN+rVV10, 0.18 (21%) in optB88-vdW and 0.27 (30%) in RPBE. These are too few for a pass."], "members": [{"member": "none", "note": "On the lowest proposed path DFT couldn't converge this step's saddle, so the barrier is only an estimate, which may be too high or too low.", "rev-vdW-DF2": 1.08, "r²SCAN+rVV10": 1.17, "optB88-vdW": 1.04, "RPBE": 0.76}, {"member": "H*, 12 in the cell, or 12.3 a nm²", "note": "Its own record lists doubts. ", "rev-vdW-DF2": 0.55, "r²SCAN+rVV10": 0.64}]}]}